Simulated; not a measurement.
{"formula": "AgIn3P2Te2", "space_group": "P-4m2", "property": "point defect", "of": {"defect": "Ce on Ag's site"}, "method": {"name": "r²SCAN+rVV10 supercell at one k-point, searched from several starting structures in PBEsol, corrected for its size, and set against HSE06's band edges", "program": "VASP 6.6.1, with our DFT code for the band edges and the permittivity, and pydefect 0.10.1 for the correction", "known_error": "Levels of a 4f shell weren't checked against measurement, but in r²SCAN Eu's lay 1.1 and 2.9 eV nearer the valence band, in two crystals, than an empirical model of spectra puts them; formation energies were 0.5 eV off for Schottky and Frenkel pairs, nearly all in halides, and a like calculation of neutral oxygen vacancies was 0.8 eV off."}, "notes": ["The remaining notes are on the crystal's structure and ground state.", "The ground state's two gaps alone don't show whether spin–orbit coupling has inverted the bands.", "r²SCAN+rVV10 puts Cu's and Ag's filled d levels too high, so such a compound's gap is typically 0.6 to 1.1 eV too narrow, and can close.", "With spin–orbit coupling a gap in r²SCAN+rVV10 is usually too narrow, unless the bands are inverted, so it needn't be nearer the real one than the gap without."], "caution": "Some of these results are doubtful; see the notes after them.", "values": {"stable_charges": null, "transition_levels": null, "formation_energy_with_fermi_level_at_valence_band_top_eV": null, "formation_energy_with_fermi_level_in_mid_gap_eV": null}, "structure": {"cell": {"a": 4.301, "c": 12.629}, "sites": [["Ag", "1a", 0, 0, 0], ["In", "1d", 0, 0, 0.5], ["In", "2f", 0.5, 0.5, 0.2755], ["P", "2g", 0, 0.5, 0.3877], ["Te", "2g", 0, 0.5, 0.8642]], "relaxed_in": "r²SCAN+rVV10", "starting_structure": "a calculated one, made by putting other elements into a structure from the Materials Project or the Crystallography Open Database and relaxing it with the learned potential PET-OMat"}, "ground_state": {"method": "r²SCAN+rVV10", "program": "our DFT code", "energy_above_hull_meV_per_atom": 25, "magnetic_order": "none"}, "notes_on_the_results": {"notes": ["Charges from +3 to −3 were calculated, in a supercell of 48 atoms whose images lie 9.6 Å apart. There, at one mean-value k-point, away from Γ, VASP relaxed 33 defect structures with PBEsol, and then, with r²SCAN+rVV10, the best at each charge that the defect held. A relaxation stops, often at its first step in the second functional, once it is predicted to gain under 4 meV more in the first or 8 meV in the second, and that gain is counted. One that runs out of steps may have up to 50 meV left. The size correction (after Kumagai and Oba) uses a static permittivity of 11.1 to 11.6 by axis, from our DFT code's perturbation theory with r²SCAN. That functional gives this crystal a direct gap of only 0.35 eV, so the permittivity is a rough one, from a coarse k-mesh that avoids the points of high symmetry.", "The band edges are HSE06's, by our DFT code, 0.7 eV apart. Aligned by the mean electrostatic potential, HSE06's valence-band top lies 0.27 eV below r²SCAN+rVV10's, and its conduction-band bottom 0.14 eV above r²SCAN+rVV10's, whose gap is 0.32 eV with the supercell's settings. These values leave out spin–orbit coupling, which narrows the ground state's gap by 0.12 eV. Unless it is said below, a deep level stays put while those edges move, so its depth changes by that edge's shift.", "The defect's levels aren't settled, since at a charge of −1 and −3 a run didn't finish or didn't settle.", "The study goes on without counting those runs of the defect, so none of the numbers below is settled. As the Fermi level rises through the gap, the defect's charge goes from +2 to 0. (+2/0) isn't settled: at a charge of +1, a further electron may well be held like the one before it, but this method can't show by how much. Whatever that state's energy, the charges +2 and 0 cross 0.61 eV above the valence-band top and 0.11 eV below the conduction-band bottom. The charge of 0 may not be stable at all, since the state at a charge of +1 may lie lower.", "At a charge of +2, with one unpaired electron and 94% of the atoms' spin on one Ce, it has 5 Te at 3.04 to 3.26 Å, 1 Ag at 3.12 Å, 2 In at 3.33 Å and 1 P at 3.39 Å, where Ag had 4 Te at 2.75 Å (of which 1 Te is now 4.64 Å away), and lies 2.3 Å off the site. At a charge of 0, with one unpaired electron and 95% of the atoms' spin on one Ce, it has 2 In at 3.02 to 3.42 Å, 5 Te at 3.07 to 3.29 Å, 1 P at 3.11 Å and 1 Ag at 3.25 Å, where Ag had 4 Te at 2.75 Å (of which 1 Te is now 5.01 Å away), and lies 2.4 Å off the site, and one Te atom has moved 1.2 Å off its site.", "Formation energy, not settled: 1.63 eV with the Fermi level in mid-gap (0.91 eV at the valence-band top and 2.13 eV at the conduction-band bottom), under the conditions of growth that favour the defect most, with chemical potentials, counted from the elements at 0 K, of −3.73 eV for Ce and 0.00 eV for Ag, in equilibrium with elemental Ag, solid AgInTe₂ from the Materials Project, solid Ce₁₀Te₁₉ from the Materials Project and solid InTe (structure by analogy). These energies put the crystal 25 meV per atom above its competing phases of other formulas, which is within the functional's error, so it is taken as level with them, which narrows the chemical potentials' range or fixes them.", "At a charge of −1 and −3 at least one starting structure didn't settle, or rearranged the whole cell, and is left out. Where Ce has a partly filled d or f shell, its levels are less sure, since r²SCAN misplaces such a shell. Spin–orbit coupling is left out, though it is strong in the f shell of Ce.", "These further numbers aren't settled. By r²SCAN+rVV10's own states, at +3, +2, +1, 0, −1, −2 and −3, (+2/+1) lies 0.02 eV inside the conduction band.", "At a charge of +2 and 0 it has moved so far that it is really an interstitial beside a vacancy. Only the nearest neighbours are listed, so longer bonds may be left out."]}, "run_times": {"this_property": ["Our DFT code, r²SCAN single point, 2 runs (8 atoms): 6 s (36 k-points) and 9 s (144 k-points) on 4 vCPUs (AMD EPYC 9R45).", "Our DFT code, r²SCAN single point with band energies, 4 runs (8 atoms): from 10 s (100 k-points, bands at 3 k-points) to 29 s (100 k-points, bands at 78 k-points) on 4 vCPUs (Intel Xeon), summing to 65 s.", "Our DFT code, HSE06 single point with band energies (8 atoms, 147 k-points, bands at 4 k-points): 2.3 min on 16 vCPUs (AMD EPYC).", "Our DFT code, HSE06 single point (8 atoms, 147 k-points): 84 s on 16 vCPUs (Intel Xeon).", "Our DFT code, r²SCAN DFPT permittivity and Born charges with their ground state (8 atoms, 36 k-points): 3.2 min on 4 vCPUs (Intel Xeon 6975P-C).", "Our DFT code, r²SCAN DFPT Γ-point phonons with their ground state (8 atoms, 36 k-points): 26 min on 4 vCPUs (Intel Xeon Platinum 8375C).", "pydefect, finite-size charge corrections, 32 runs: 1 to 3 s each on 4 vCPUs, summing to 68 s.", "Its runs, timed or not, include those on the perfect crystal, and any on an element, but not those behind its hull of competing phases."]}}